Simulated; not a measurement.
{"material": "amorphous Ge₄₉Sn₁₃Se₃₈", "family": "infrared chalcogenide glasses", "design": {"base": "Ge", "second": "Se", "second_percent": 38, "third": "Sn", "third_percent": 13, "fourth": null, "fourth_percent": 0}, "nominal_atomic_percent": {"Ge": 49.0, "Se": 38.0, "Sn": 13.0}, "method": "One cell of this glass, which learned potentials quenched from the melt and DFT then relaxed. One cell's values scatter about the glass's. The melts were cooled under a load, which was chosen to bring six trial glasses near their measured densities. So fast a quench leaves more disorder than a real glass has, and the composition may really crystallise or unmix. VASP then calculated the cells in r²SCAN+rVV10 at one k-point, without spin. A cell counts as relaxed if no force is over 0.15 eV/Å. A learned potential proposes how the ions follow a strain or a field, and directions in which it slides are pinned. That can leave one cell's modulus a fifth too high. The moduli are Voigt's averages, an upper bound. Neighbours are counted within 0.4 Å of the sum of their covalent radii but not across four-membered rings, and their means are over the atoms. The mean bond length averages each kind of bond's median. The formation energy is from the elements' crystals and molecules, whose runs had their own cutoff and k-meshes, with no correction. The electrons' responses are plain r²SCAN's. The spectrum is of independent electrons on a finer mesh, with the empty bands raised by HSE06's shift. Tauc's line is fitted where α is 100,000 to 400,000 per cm. The index is at 1550 nm, from that spectrum alone. The index leaves out the defects' absorption, below the Tauc gap or under 0.25 eV in r²SCAN. A nearly gapless cell's index can be a fifth from the others'.", "check_against_measurements": {"summary": "Against measurements on chalcogenide films and glasses, this method's mean error, and its root-mean-square error in a change, were: density 3% low and 4% (32 cases, and 1 with no value); Young's modulus 14% low and 20% (32 cases); index 7% high and 11% (18 cases); dielectric constant κ 4% high and 24% (8 cases, and 2 with no value); Tauc gap 22% low and 29% (27 cases). Over amorphous materials of all sorts, they were 1% high and 2% for 50 bond lengths, and 1% high and 13% for 53 coordination numbers. Between like materials the Tauc gap did no better than predicting no change. There were too few cases to judge dielectric constant κ. No formation energy or thermal conductivity was compared.", "properties": {"density": {"bar": "met", "least_change_taken_as_resolved": "10%"}, "Young's modulus": {"bar": "missed, with an error in a change of 20%, against a bar of 13% and 44% for predicting no change", "least_change_taken_as_resolved": "22%"}, "refractive index": {"bar": "missed, with an error in a change of 11%, against a bar of 3.5% and 22% for predicting no change", "least_change_taken_as_resolved": "13%"}, "mean bond length": {"bar": "missed, with an error in a change of 2.7% among films, against a bar of 2% and 22% for predicting no change", "least_change_taken_as_resolved": "4%"}, "mean coordination number": {"bar": "missed, with an error in a change of 13% (15% among films), against a bar of 10% and 69% for predicting no change", "least_change_taken_as_resolved": "17%"}}, "failed": {"Tauc gap, between like materials": "an error in a change of 29%, against a bar of 9% and 24% for predicting no change"}}, "atoms_in_the_cell": {"Ge": 49, "Se": 38, "Sn": 13}, "density_g_per_cm3": 5.219, "youngs_modulus_gpa": 39.013, "mean_coordination": 3.32, "mean_bond_length_angstrom": 2.579, "formation_energy_ev_per_atom": -0.102, "static_dielectric_constant": 28.227, "refractive_index": 4.405, "tauc_gap_ev": 0.507, "bulk_modulus_gpa": 33.141, "shear_modulus_gpa": 14.961, "electronic_dielectric_constant": 16.065, "hse06_gap_between_levels_at_gamma_ev": 0.755, "failures": [], "structure_from_the_learned_potential": {"cubic_cell_side_angstrom": 13.66, "positions_angstrom": {"Ge": [[2.635, 7.381, 1.762], [6.928, 9.268, 2.92], [7.555, 5.129, 2.14], [9.021, 5.822, 5.777], [1.847, 7.628, 7.642], [5.013, 5.937, 10.064], [3.777, 11.392, 7.044], [3.021, 6.547, 4.03], [6.844, 7.3, 1.409], [12.65, 5.223, 1.638], [9.045, 5.543, 12.59], [11.124, 10.011, 2.091], [8.233, 11.975, 5.104], [11.771, 2.915, 11.185], [0.75, 2.007, 9.778], [9.331, 5.215, 10.145], [2.208, 11.878, 5.124], [12.218, 2.179, 6.24], [12.915, 3.487, 3.45], [12.903, 5.616, 5.124], [0.845, 11.917, 13.518], [4.236, 9.455, 12.846], [4.369, 5.442, 12.429], [1.087, 7.377, 5.31], [1.749, 9.61, 2.062], [11.466, 4.729, 8.834], [4.69, 8.358, 9.784], [9.284, 1.259, 8.78], [11.195, 6.285, 6.872], [1.958, 4.708, 12.511], [7.193, 5.461, 8.855], [3.898, 8.961, 7.478], [7.817, 3.798, 0.133], [2.794, 0.094, 3.333], [13.321, 9.879, 0.788], [12.139, 12.96, 4.152], [0.83, 6.331, 0.424], [3.037, 11.164, 0.635], [7.391, 7.605, 5.772], [8.355, 12.524, 2.634], [2.893, 12.544, 9.076], [2.994, 5.597, 8.596], [13.249, 1.821, 0.936], [4.636, 7.34, 0.359], [1.008, 9.774, 4.392], [7.525, 4.032, 6.72], [4.88, 7.818, 5.407], [1.33, 4.474, 10.095], [9.579, 5.358, 3.466]], "Se": [[1.904, 2.471, 13.575], [0.378, 13.24, 6.03], [11.487, 10.266, 11.247], [0.216, 3.986, 6.85], [5.525, 3.394, 13.09], [12.348, 1.225, 8.656], [2.352, 4.287, 3.37], [8.543, 7.744, 13.404], [2.499, 1.177, 8.219], [4.967, 0.8, 5.055], [4.125, 4.111, 7.07], [13.151, 6.007, 10.283], [11.524, 8.594, 7.54], [6.17, 9.592, 11.323], [5.983, 4.205, 3.637], [9.817, 3.097, 7.232], [0.498, 13.292, 1.858], [8.284, 12.792, 12.099], [6.703, 1.263, 8.405], [4.882, 9.802, 4.01], [7.143, 10.945, 1.263], [11.281, 6.892, 2.714], [12.138, 0.753, 12.518], [7.355, 0.903, 1.97], [12.299, 10.414, 4.359], [0.791, 11.757, 9.859], [11.196, 4.49, 13.401], [10.397, 3.081, 3.365], [2.688, 8.636, 11.177], [8.666, 9.494, 4.66], [3.949, 13.229, 11.103], [8.743, 10.907, 8.677], [4.346, 12.8, 1.686], [7.345, 7.818, 8.174], [10.599, 12.565, 1.728], [9.23, 2.737, 10.858], [13.231, 8.027, 12.93], [10.18, 13.114, 5.87]], "Sn": [[0.001, 8.563, 9.435], [9.706, 1.922, 0.817], [4.185, 2.595, 2.006], [6.577, 12.058, 10.104], [9.81, 8.636, 9.702], [1.203, 0.199, 11.734], [2.321, 2.589, 5.547], [6.096, 12.77, 6.742], [7.386, 1.98, 4.602], [12.441, 12.136, 7.94], [10.3, 12.488, 10.246], [9.626, 10.644, 13.279], [4.556, 2.528, 9.486]]}}, "structure_relaxed_by_dft": {"cubic_cell_side_angstrom": 13.712, "positions_angstrom": {"Ge": [[2.68, 7.396, 1.799], [6.908, 9.194, 2.777], [7.612, 5.097, 2.052], [8.994, 5.703, 5.754], [1.859, 7.749, 7.705], [5.064, 5.997, 10.061], [3.88, 11.533, 7.094], [3.004, 6.601, 4.1], [6.825, 7.248, 1.299], [12.726, 5.245, 1.625], [9.098, 5.515, 12.583], [11.204, 10.069, 2.134], [8.48, 11.667, 5.592], [11.969, 2.976, 11.436], [0.53, 2.109, 9.906], [9.51, 5.269, 10.15], [2.257, 11.883, 5.154], [12.069, 2.176, 6.155], [12.985, 3.509, 3.428], [12.936, 5.616, 5.179], [0.851, 11.905, 13.454], [4.259, 9.503, 12.887], [4.357, 5.496, 12.41], [1.056, 7.397, 5.392], [1.775, 9.624, 2.102], [11.638, 4.757, 8.8], [4.735, 8.424, 9.812], [9.647, 1.206, 8.792], [11.18, 6.32, 6.87], [1.95, 4.81, 12.532], [7.301, 5.523, 8.935], [3.944, 9.054, 7.501], [7.812, 3.744, 0.027], [2.711, 0.025, 3.312], [13.398, 9.937, 0.8], [12.274, 13.044, 4.086], [0.841, 6.392, 0.429], [3.037, 11.188, 0.649], [7.371, 7.495, 5.749], [8.31, 12.466, 2.969], [2.875, 12.589, 9.142], [2.996, 5.707, 8.669], [13.448, 1.843, 1.047], [4.621, 7.349, 0.298], [1.043, 9.768, 4.444], [7.516, 3.983, 6.85], [4.881, 7.87, 5.41], [1.333, 4.565, 10.115], [9.615, 5.314, 3.414]], "Se": [[1.995, 2.623, 0.005], [0.449, 13.265, 6.015], [11.483, 10.409, 11.38], [0.089, 4.003, 6.924], [5.467, 3.455, 13.149], [12.264, 1.066, 8.439], [2.382, 4.328, 3.508], [8.534, 7.71, 13.344], [2.46, 1.205, 8.374], [4.868, 1.097, 5.026], [4.042, 4.183, 7.069], [13.198, 6.129, 10.272], [11.537, 8.625, 7.544], [6.183, 9.639, 11.37], [6.007, 4.269, 3.596], [9.876, 3.143, 7.254], [0.564, 13.267, 1.816], [8.204, 12.895, 12.264], [6.618, 1.108, 8.521], [4.939, 9.818, 3.973], [7.105, 11.017, 1.301], [11.291, 6.889, 2.647], [12.289, 0.819, 12.725], [7.378, 0.837, 2.114], [12.382, 10.447, 4.405], [0.715, 11.913, 9.852], [11.181, 4.41, 13.555], [10.444, 3.035, 3.278], [2.71, 8.676, 11.199], [8.694, 9.011, 4.35], [4.002, 13.025, 11.204], [8.961, 11.113, 8.747], [4.34, 12.843, 1.733], [7.468, 7.903, 8.155], [10.525, 12.569, 1.839], [9.498, 2.705, 10.838], [13.315, 8.098, 12.967], [10.337, 13.288, 5.828]], "Sn": [[13.708, 8.72, 9.452], [9.594, 1.73, 0.702], [4.174, 2.623, 2.067], [6.575, 12.204, 10.126], [9.861, 8.753, 9.733], [1.27, 0.218, 11.751], [2.228, 2.539, 5.67], [6.121, 13.064, 6.539], [7.403, 2.089, 4.625], [12.336, 12.067, 7.67], [10.351, 12.67, 10.533], [9.508, 10.696, 13.436], [4.567, 2.634, 9.376]]}}, "run_times": ["melt and quench on a learned NEP in LAMMPS, and an anneal on PET-MAD-S 1.6, 6 runs (100 atoms): 1,205 to 1,293 s each on 4 vCPUs (AMD EPYC).", "r²SCAN+rVV10 relaxation in VASP, 6 runs (100 atoms): 621 to 1,909 s each on 16 vCPUs (AMD EPYC).", "r²SCAN response to a field in VASP, with no result: 6,407 s on 16 vCPUs (AMD EPYC).", "r²SCAN+rVV10 elastic constants in VASP, 6 runs (100 atoms): 615 to 1,274 s each on 16 vCPUs (AMD EPYC, Intel Xeon).", "HSE06 levels in VASP, 4 runs (100 atoms): 104 to 370 s each on 16 vCPUs (AMD EPYC, Intel Xeon).", "r²SCAN optical spectrum in VASP, 4 runs (100 atoms): 383 to 611 s each on 16 vCPUs (AMD EPYC).", "r²SCAN response to a field in VASP, 3 runs (100 atoms): 1,955 to 3,421 s each on 16 vCPUs (AMD EPYC).", "r²SCAN+rVV10 force constants in VASP, 3 runs (100 atoms): 428 to 676 s each on 16 vCPUs (AMD EPYC)."]}